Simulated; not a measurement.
{"formula": "Sc4GeTe4", "space_group": "C2/m", "property": "surface energy and work function", "of": {"face": "(1 0 1)", "termination": "ScTe2 (out of Sc4GeTe4), with Sc3GeTe2 (out of Sc4GeTe4) at 2.86 Å and Sc4GeTe4 at 5.71 Å beneath it as cut"}, "method": {"name": "r²SCAN+rVV10 on a slab", "program": "dft", "known_error": "In our r²SCAN tests, work functions were 0.2 eV too low on average and up to 0.7 (37 faces of 16 crystals), and five elements' mean surface energies within 21% of measurement; compounds' are untested."}, "notes": ["The surface stress is rough: in our test on one face of a metal, it went from 0.8 to 1.9 N/m with the mesh and the thickness.", "The cut isn't flat, but goes round some atoms.", "The cut breaks 12.0 Sc–Te (2.95 to 2.99 Å) bonds per nm², for the two new faces together.", "The slab is bare and stoichiometric. A learned potential (PET-OMat) chose its cut and starting positions, from which r²SCAN+rVV10 relaxed it. A reconstruction may have been missed, and no other thickness was tried.", "The values leave out spin–orbit coupling."], "structure": {"cell": {"a": 13.596, "b": 4.059, "c": 10.013, "beta": 120.19}, "sites": [["Sc", "4i", 0.1911, 0, 0.2891], ["Sc", "4i", 0.4105, 0, 0.0923], ["Ge", "2a", 0, 0, 0], ["Te", "4i", 0.1949, 0, 0.799], ["Te", "4i", 0.3987, 0, 0.5968]], "relaxed_in": "r²SCAN+rVV10", "starting_structure": "a calculated one from the Alexandria database", "slab": {"atoms": 36, "thickness_A": 11.5, "surface_cell": {"a": 4.06, "b": 20.54, "gamma": 90.0}}}, "values": {"surface_energy_J_per_m2": 0.67, "work_function_eV": 5.0, "tensile_surface_stress_averaged_over_directions_N_per_m": 0.0, "outer_atoms_move_out_from_slab_middle_A": {"Sc": -0.18, "Te": {"least": -0.34, "greatest": 0.1}}}, "ground_state": {"method": "r²SCAN+rVV10", "program": "dft", "energy_above_hull_meV_per_atom": 3, "magnetic_order": "none"}, "notes_on_the_results": {"notes": ["The slab has a gap of 0.13 eV, at whose middle the Fermi level is taken.", "Another cut of this face gives 0.62 J/m².", "The remaining notes are on the crystal's structure and ground state.", "Spin–orbit coupling takes the ground state's density of states at the Fermi level from 0.09 to 0.12 per eV per atom."]}, "run_times": {"this_property": ["The learned potential PET-OMat, first guess at the structure, which DFT may not use (9 atoms): 9 s on 4 vCPUs (Intel Xeon).", "The learned potential PET-OMat, screening and relaxations of candidate slabs, 3 runs (at most 112 atoms): from 37 s (1 face) to 2.3 min (18 faces) on 16 vCPUs, summing to 3.5 min.", "r²SCAN+rVV10 relaxation in a fixed cell, 4 runs (cell with vacuum): from 20 s (18 atoms, 81 k-points, 4 steps) to 1.7 min (36 atoms, 18 k-points, 5 steps) on 16 vCPUs (AMD EPYC), summing to 3.9 min.", "r²SCAN+rVV10 single point, 7 runs: from 28 s (18 atoms, 112 k-points, cell with vacuum) to 70 s (36 atoms, 42 k-points, cell with vacuum) on 16 vCPUs, summing to 5.2 min.", "r²SCAN+rVV10 single point with band energies (36 atoms, 42 k-points, bands at 15 k-points, cell with vacuum): 81 s on 16 vCPUs (AMD EPYC).", "Together these used 3.7 vCPU-hours.", "These runs were for 4 cuts of its faces together."]}}